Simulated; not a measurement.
{"formula": "Sc2GaF9", "space_group": "P-3m1", "property": "infrared spectrum", "method": {"name": "r²SCAN, from the harmonic vibrations at Γ and the Born charges", "program": "dft", "known_error": "In our tests of r²SCAN on 200 measured infrared and Raman lines of 41 crystals, half of the frequencies were within 1.6% and nine in ten within 7%, soft ones worst, but no intensity was compared with a measurement."}, "notes": ["By symmetry, the optical modes are 3A1g + 4Eg, seen in Raman spectra alone; 5A2u + 7Eu, seen in infrared spectra alone; and 2A1u + A2g, seen in neither.", "Only a few kinds of bond are examined in naming a mode's motion, so it may also stretch others.", "The lines are at their harmonic, transverse frequencies. Stability away from Γ wasn't calculated. Intensities are areas, averaged over directions and for a mole of the formula as it's written. A relative one has the largest as 100, and is null where symmetry forbids the line. Brackets give the direction of the field that is absorbed. Only the main shares of the kinetic energy are given.", "The remaining notes are on the crystal's structure and ground state.", "The gap of a halide in r²SCAN is typically 25 to 35% too narrow, by our tests."], "caution": "Some of these results are doubtful; see the notes after them.", "values": {"infrared_active_lines": 12, "strongest_line_cm-1": 534, "its_intensity_km_per_mol": 1452, "total_intensity_km_per_mol": 5355, "highest_polar_longitudinal_frequency_cm-1": 686, "lines": [{"frequency_cm-1": 60, "symmetry": "A2g", "relative_intensity": null, "raman_active": false, "kinetic_energy": "F 100%"}, {"frequency_cm-1": 68, "symmetry": "Eg", "relative_intensity": null, "raman_active": true, "kinetic_energy": "F 99%"}, {"frequency_cm-1": 71, "symmetry": "A1u", "relative_intensity": null, "raman_active": false, "kinetic_energy": "F 100%"}, {"frequency_cm-1": 86, "symmetry": "Eu (⊥ c)", "relative_intensity": 0, "raman_active": false, "kinetic_energy": "F 98%"}, {"frequency_cm-1": 156, "symmetry": "Eu (⊥ c)", "relative_intensity": 0, "raman_active": false, "kinetic_energy": "F 100%"}, {"frequency_cm-1": 160, "symmetry": "A1u", "relative_intensity": null, "raman_active": false, "kinetic_energy": "F 100%"}, {"frequency_cm-1": 211, "symmetry": "A2u (∥ c)", "relative_intensity": 37, "raman_active": false, "kinetic_energy": "F 63%, Sc 23%"}, {"frequency_cm-1": 212, "symmetry": "Eu (⊥ c)", "relative_intensity": 73, "raman_active": false, "kinetic_energy": "F 64%, Sc 24%"}, {"frequency_cm-1": 226, "symmetry": "Eu (⊥ c)", "relative_intensity": 0, "raman_active": false, "kinetic_energy": "F 95%"}, {"frequency_cm-1": 227, "symmetry": "A2u (∥ c)", "relative_intensity": 0, "raman_active": false, "kinetic_energy": "F 81%"}, {"frequency_cm-1": 254, "symmetry": "Eg", "relative_intensity": null, "raman_active": true, "kinetic_energy": "F 98%"}, {"frequency_cm-1": 256, "symmetry": "A1g", "relative_intensity": null, "raman_active": true, "kinetic_energy": "F 94%"}, {"frequency_cm-1": 312, "symmetry": "Eu (⊥ c)", "relative_intensity": 0, "raman_active": false, "kinetic_energy": "Ga 55%, Sc 29%, F 16%"}, {"frequency_cm-1": 326, "symmetry": "A2u (∥ c)", "relative_intensity": 0, "raman_active": false, "kinetic_energy": "Ga 48%, F 28%, Sc 24%"}, {"frequency_cm-1": 336, "symmetry": "Eg", "relative_intensity": null, "raman_active": true, "kinetic_energy": "Sc 80%, F 20%"}, {"frequency_cm-1": 371, "symmetry": "A1g", "relative_intensity": null, "raman_active": true, "kinetic_energy": "Sc 85%, F 15%"}, {"frequency_cm-1": 460, "symmetry": "Eg", "relative_intensity": null, "raman_active": true, "kinetic_energy": "F 83%, Sc 17%", "motion": "stretches Sc–F and Ga–F"}, {"frequency_cm-1": 477, "symmetry": "Eu (⊥ c)", "relative_intensity": 72, "raman_active": false, "kinetic_energy": "F 86%", "motion": "stretches Sc–F"}, {"frequency_cm-1": 518, "symmetry": "A2u (∥ c)", "relative_intensity": 85, "raman_active": false, "kinetic_energy": "F 84%", "motion": "stretches Sc–F"}, {"frequency_cm-1": 534, "symmetry": "Eu (⊥ c)", "relative_intensity": 100, "raman_active": false, "kinetic_energy": "F 89%", "motion": "stretches Ga–F and Sc–F"}, {"frequency_cm-1": 663, "symmetry": "A2u (∥ c)", "relative_intensity": 0, "raman_active": false, "kinetic_energy": "F 92%", "motion": "stretches Sc–F"}, {"frequency_cm-1": 678, "symmetry": "A1g", "relative_intensity": null, "raman_active": true, "kinetic_energy": "F 91%", "motion": "stretches Sc–F and Ga–F"}]}, "structure": {"cell": {"a": 5.568, "c": 6.831}, "sites": [["Sc", "2d", "1/3", "2/3", 0.3244], ["Ga", "1a", 0, 0, 0], ["F", "3f", 0.5, 0, 0.5], ["F", "6i", 0.1603, 0.8397, 0.1582]], "relaxed_in": "r²SCAN", "starting_structure": "a calculated one, made by putting other elements into a structure from the Materials Project or the Crystallography Open Database and relaxing it with the learned potential PET-OMat"}, "ground_state": {"method": "r²SCAN", "program": "dft", "energy_above_hull_meV_per_atom": 5, "magnetic_order": "none"}, "notes_on_the_results": {"notes": ["The second strongest line, at 518 cm⁻¹, is 85% as strong as the strongest, so a small error could make them change places.", "The Born charges, as means over directions and each element's atoms, are 3.81 for Sc, 3.43 for Ga and −1.23 for F. A line's dipole needn't follow from the mean Born charges, since their principal values run from −2.58 to −0.64 for F."]}, "run_times": {"this_property": ["r²SCAN DFPT Γ-point phonons, permittivity and Born charges with their ground state (12 atoms, 4×4×4 k-mesh, further k-points of its own for the field's response): 43 s on 16 vCPUs (Intel Xeon)."]}}